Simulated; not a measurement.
{"title": "HCl splitting its H–Cl bond, from starts over YF and O, on fluorinated bixbyite Y₂O₃(111), with 3.1 bridging F per nm², at site 2", "sort": "a cation's further halogenation", "process": "chemical etching, by neutral molecules or atoms in a vacuum, with no ions, light or solvent", "equation": "*YF + HCl(g) → *YF–Cl + H (on 1 O), where Cl127 is shared with Y108 and Y109", "notation": "A star marks an atom that is bound to the rest of the solid, a dot a dangling bond, and (g) one molecule or atom in the gas. A cation is written with every halogen that touches it, shared ones included, and without its other anions, so that isn't its valence.", "surface": "fluorinated bixbyite Y₂O₃(111), with 3.1 bridging F per nm².", "molecules": ["HCl, hydrogen chloride"], "series": [{"series": "A molecule parts over two of the surface's atoms (the proton's relay: none; the surface: fluorinated bixbyite Y₂O₃(111), with 3.1 bridging F per nm²; the site: 2; the cation's halogens: F; the atoms to which its halves are drawn: Y and O)", "what_changes": "the etchant", "here": "HCl"}, {"series": "A molecule parts over two of the surface's atoms (the etchant: HCl; the proton's relay: none; the cation's halogens: F; the atoms to which its halves are drawn: a cation and O)", "what_changes": "the surface and its site", "here": "fluorinated bixbyite Y₂O₃(111), with 3.1 bridging F per nm²; site 2, Y and O"}], "method": {"slab": "The slab was cut from the bulk crystal, with 3 trilayers, of which the lowest is held. Some of the top layer's O were each exchanged for two F, at places that were sought with the learned potential PET-MAD and ranked in r²SCAN+rVV10. Its back has the same ending, which is held too. For this record DFT relaxed all but the 43 held atoms of the slab's 126 (Y₄₈O₆₆F₁₂), in a periodic cell of 14.97 by 14.97 Å at 120° (1.94 nm²) that is 25 Å high. The cell's sides and the held atoms' places were set beforehand, with our DFT code, another plane-wave PAW code.", "dft": "Plane-wave PAW DFT in VASP 6.6.1, with a cutoff of 500 eV, the Γ point alone, Gaussian smearing of 0.01 eV and a dipole correction. Each gas is one molecule in a box, at the same cutoff. The PAW datasets are VASP's Cl_h, F_GW_new, H_GW, O_GW_new and Y_sv, whose projectors are applied in real space on slabs. Structures were converged on r²SCAN+rVV10's own forces, to 0.03 eV/Å unless a doubt says otherwise, by our optimiser, in which a learned potential only chooses the next point. Each energy is then a single point from a fresh start, with its total moment held at a whole number. Where a closed shell on a slab had orbitals that polarise easily, or a narrow gap, a start with opposed moments was tried too, and a triplet if that won, if the gap was narrow or, in r²SCAN+rVV10, if one atom had filled and empty levels close together. A molecule with a small gap was tried at other total moments. Other methods began from r²SCAN+rVV10's moments, and on a slab kept an open shell's total. The lowest state is given, and that search can miss a lower one. The values in HSE06-D3(BJ), rev-vdW-DF2 and RPBE are such single points on r²SCAN+rVV10's structures, and not those methods' own minima or saddles. RPBE has no dispersion term, so can put a state that dispersion binds, as it does a large adsorbed molecule, far too high. Short launches in RPBE start each run, seed its spins, and print the charges of r²SCAN+rVV10's orbitals, which they then hold still. Their energies and forces, of which VASP can warn, aren't used. HSE06's exact exchange is on VASP's coarser grid (PRECFOCK = Fast), which by an estimate puts about 1% of such cases off by 0.02 to 0.05 eV, or over 10% of a small value.", "search": "Paths were searched with the potential PET-MAD (PET-MAD-S 1.6, learned from r²SCAN without spin), with D3(BJ) added. From 5 choices of reacting atoms it relaxed 80 poses with the bonds half made, tried to climb from 6 of them to saddles, and drove the bonds from 10 other starts, and found 9 paths, repeats included. One of the lowest paths was then tried in DFT. A lower path, or another reaction altogether, may exist. Any barrier between the gas and the path's start wasn't searched for in DFT. Beside those counts, a second search from 27 new starts, with another learned potential, offered DFT one further path.", "zero_point_terms": "They are harmonic, from the vibrations of 11 atoms at and around the reacting bonds, with all the others held. DFT's are from central differences of 0.03 Å, which soften the turning of an X–H, so that a free H₂'s or HF's reads up to about 200i cm⁻¹. "}, "known_errors": ["This sort of step hasn't been checked against measurements. Where 17 saddles from the same search were set against experiments, mostly for small molecules on silicon and metals, r²SCAN+rVV10's energy from the gas was off by 0.38 eV on average (70% of their mean size), and too low in 16. These checks, and any counts of repeated searches, are from calculations in our DFT code, another code. The quickest 26 of 28 steps that were searched afresh in both codes had the same sort of outcome, though in one a search found only a part of the path. Their r²SCAN+rVV10 barriers and other energies differed by a mean 0.018 eV (under 2%), and by at most 0.05 eV but for two reaction energies (0.13 and 0.28 eV), whose searches probably found different products. The other 2 weren't compared.", "In a random 44 steps with a whole barrier, a harder search from another seed moved that by a mean 0.04 eV (3%), and lowered no highest saddle by over 0.05 eV, but in two it found only a barrier 0.3 or 0.5 eV (5 or 48%) higher. Of eight with a partial or stray path, it lowered one by 1.05 eV (75% of those barriers' mean). Of 11 with no barrier, it gave a saddle in one. ", "Energies are electronic ones, extrapolated to no smearing, with no zero-point, thermal or entropy terms and no spin–orbit coupling. They hold for this slab and coverage, and the slab's size wasn't varied for this case."], "reacting_bonds": {"mechanism_searched": "The molecule's Cl goes to Y. Its H is drawn towards O, but may end elsewhere.", "site_and_mechanism": "over two bonded atoms", "bonds_to_form": ["Y103–Cl127"], "bonds_to_break": ["Cl127–H128"], "pairs_that_the_search_drew_together": ["O116–H128"], "bonds_free_to_break_or_stay": ["Y103–O116"]}, "outcome": "No barrier was found along this path. DFT followed it downhill to the reacted state. It starts 0.20 eV below the reactants apart, with the gas's nearest atom 2.7 Å from one of the surface's.", "values": [{"quantity": "barrier from the path's start to its end", "definition": "No saddle was found, in r²SCAN+rVV10. The other methods didn't test that.", "eV": {"r²SCAN+rVV10": 0.0}}, {"quantity": "reaction energy", "definition": "The energy of the path's end less that of the reactants apart. It's negative where the step releases energy. The product is the minimum in which this path ends, and may not be the lowest.", "eV": {"r²SCAN+rVV10": -1.99, "HSE06-D3(BJ)": -2.0, "rev-vdW-DF2": -1.72, "RPBE": -1.14}, "agreement": "The slab's 3 methods with dispersion agree on the sign, and span 0.28 eV, or 14% of r²SCAN+rVV10's value. RPBE, without dispersion, has the same sign as r²SCAN+rVV10.", "zero_point_term_to_add_eV": {"r²SCAN+rVV10": 0.16}}], "notes": ["A separate search over sites and conformers found no product of this equation alone that lies more than 0.05 eV below this path's."], "states": {"about": "All of these are r²SCAN+rVV10's, unless a key names another method. An atom's number is its place in the cell, and a bonded neighbour is any atom within about 1.3 times the sum of the covalent radii, which at a saddle can be a mere contact. Energies count from the surface before the step, with any arriving gas far away. Stiff vibrations are the harmonic ones above 1300 cm⁻¹, of the atoms around the reacting bonds alone. A slab's gap and edges are those of the whole thin slab at its k-points, surface states and underside included, so they aren't the material's own. Where a molecule has no bound empty level, its LUMO is a state of its box. The dipole is the whole cell's, and is positive where its positive end is on top. Bader's charges are from VASP's smooth valence density, in basins that critic2 found, and in tests lay up to 0.23 e from those of our DFT code (about 6% of Si's, and 10% of H's). ", "in_order": [{"state": "the surface before the step", "is": "a minimum", "lengths_Å": {"Y103–O116": 2.3}, "bonded_neighbours_Å": {"Y103": "O112 2.21, O80 2.27, O116 2.30, O89 2.32, O93 2.34, F124 2.40", "O116": "Y108 2.21, Y107 2.24, Y103 2.30"}, "bader_charges_e": {"Y103": 2.24, "O116": -1.47}, "gap_eV": {"r²SCAN+rVV10": 4.25, "HSE06-D3(BJ)": 5.15}, "band_edges_from_the_vacuum_eV": {"r²SCAN+rVV10": {"highest_filled": -6.08, "lowest_empty": -1.84}, "HSE06-D3(BJ)": {"highest_filled": -6.79, "lowest_empty": -1.63}}, "dipole_e_Å": 0.04}, {"state": "the arriving gas", "is": "a molecule of HCl", "lengths_Å": {"Cl127–H128": 1.28}, "stiff_vibrations_per_cm": [2979], "bonded_neighbours_Å": {"Cl127": "H128 1.28", "H128": "Cl127 1.28"}, "bader_charges_e": {"Cl127": -0.3, "H128": 0.3}, "homo_lumo_gap_eV": {"r²SCAN+rVV10": 7.79, "HSE06-D3(BJ)": 8.3}}, {"state": "the path's start", "is": "no minimum, but the point from which DFT's free relaxation began, as the potential's search placed it", "energy_eV": -0.2, "lengths_Å": {"Y103–Cl127": 4.46, "Cl127–H128": 1.29, "O116–H128": 2.66, "Y103–O116": 2.34}}, {"state": "the path's end", "is": "a minimum", "energy_eV": -1.99, "lengths_Å": {"Y103–Cl127": 3.1, "Cl127–H128": 2.24, "O116–H128": 0.97, "Y103–O116": 2.56}, "stiff_vibrations_per_cm": [3571], "bonded_neighbours_Å": {"Y103": "O112 2.20, O93 2.24, O89 2.29, O80 2.30, O116 2.56, F124 2.44, Cl127 3.10", "O116": "H128 0.97, Y107 2.28, Y108 2.41, Y103 2.56", "Cl127": "Y108 2.87, Y103 3.10, Y109 3.17", "H128": "O116 0.97"}, "bader_charges_e": {"Y103": 2.24, "O116": -1.45, "Cl127": -0.8, "H128": 0.64, "sum over the atoms from the gas": -0.16}, "gap_eV": {"r²SCAN+rVV10": 4.29, "HSE06-D3(BJ)": 5.2}, "dipole_e_Å": -0.25, "other_bonds_since_the_reactants": "Y108–Cl127 and Y109–Cl127 formed"}]}, "structures": {"about": "Positions in Å of the reacting groups and the atoms that hold them, with the vacuum along +z. The minima and saddles are r²SCAN+rVV10's. The slab is periodic in its plane, so two bonded atoms may be printed a cell apart.", "the path's start": "O80 -0.28 13.02 11.20; O89 2.05 13.81 12.59; O93 0.20 10.64 12.84; Y103 0.10 12.88 13.42; Y107 -2.03 16.28 13.55; Y108 1.88 16.02 13.56; Y109 3.83 13.10 13.56; O112 -1.94 12.16 13.82; O116 -0.12 15.13 14.02; F124 2.04 11.93 14.54; Cl127 0.21 14.03 17.73; H128 -0.14 14.57 16.62", "the path's end": "O80 -0.28 13.01 11.23; O89 2.03 13.76 12.63; O93 0.17 10.60 12.82; Y103 0.17 12.74 13.47; Y107 -2.19 16.39 13.48; Y108 1.97 16.01 13.63; Y109 3.79 13.10 13.66; O112 -1.93 12.15 13.85; O116 -0.29 15.21 13.94; F124 2.08 11.57 14.44; Cl127 1.68 14.14 15.79; H128 -0.16 15.03 14.89"}, "run_times": ["search for the step's paths with the learned potential PET-MAD and D3(BJ) (128 atoms): 2,494 s on 16 vCPUs (AMD EPYC).", "starts for a second search with the learned potential PET-MAD and D3(BJ) (128 atoms): 315 s on 8 vCPUs (AMD EPYC).", "searches for saddles and their ends with a learned potential, and not DFT (128 atoms): 48 s on one shared H100.", "single points on a second search's paths with the learned potential PET-MAD and D3(BJ) (128 atoms): 129 s on 4 vCPUs (AMD EPYC).", "r²SCAN+rVV10 relaxation in VASP, with the learned potential PET-MAD choosing the steps, 3 runs (126 to 128 atoms): 993 to 3,782 s each on 32 vCPUs (AMD EPYC, Intel Xeon).", "r²SCAN+rVV10 single point in VASP, after a rough start in RPBE, 5 runs (126 to 128 atoms): 611 to 905 s each on 32 vCPUs (AMD EPYC, Intel Xeon).", "r²SCAN+rVV10 relaxation of a molecule in VASP, with the learned potential PET-MAD choosing the steps (2 atoms): 57 s on 8 vCPUs (AMD EPYC).", "r²SCAN+rVV10 single point of a molecule in VASP, after a rough start in RPBE (2 atoms): 91 s on 8 vCPUs (AMD EPYC).", "r²SCAN+rVV10 search for saddles and their ends in VASP, with the learned potential PET-MAD choosing the steps (128 atoms): 2,266 s on 32 vCPUs (AMD EPYC).", "search for the lowest product with the learned potential PET-MAD and D3(BJ) (128 atoms): 394 s on 16 vCPUs (AMD EPYC).", "rev-vdW-DF2 single point of a molecule in VASP, after a rough start in RPBE (2 atoms): 48 s on 8 vCPUs (AMD EPYC).", "RPBE single point of a molecule in VASP, after a rough start in RPBE (2 atoms): 26 s on 8 vCPUs (AMD EPYC).", "HSE06-D3(BJ) single point of a molecule in VASP, after a rough start in RPBE (2 atoms): 37 s on 8 vCPUs (AMD EPYC).", "rev-vdW-DF2 single point in VASP, after a rough start in RPBE, 2 runs (126 to 128 atoms): 567 s each on 16 vCPUs (AMD EPYC, Intel Xeon).", "RPBE single point in VASP, after a rough start in RPBE, 2 runs (126 to 128 atoms): 493 to 506 s each on 16 vCPUs (AMD EPYC, Intel Xeon).", "HSE06-D3(BJ) single point in VASP, after a rough start in RPBE, 2 runs (126 to 128 atoms): 1,462 to 1,776 s each on 32 vCPUs (AMD EPYC, Intel Xeon).", "r²SCAN+rVV10 force constants by finite differences in VASP, 2 runs (126 to 128 atoms): 12,374 to 17,568 s each on 32 vCPUs (Intel Xeon).", "r²SCAN+rVV10 force constants by finite differences in VASP (2 atoms): 359 s on 8 vCPUs (AMD EPYC)."]}